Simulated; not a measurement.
{"material": "amorphous SiO₂/largely crystalline HfO₂ with an oxide layer of 75% Hg and 25% Ta", "family": "dipole layers between amorphous silica and largely crystalline hafnia", "design": {"dopant": "Hg", "codopant": "Ta", "share": 25}, "added_cations_1e14_per_cm2": {"Hg": 5.44, "Ta": 1.81}, "method": "Learned potentials made this structure. NEP89 quenched the two films, and PET-MAD relaxed them, and then, with every mass set to 25 u, melted the middle of the stack at 5000 K, held it at 3200 K for 4.5 ps, cooled it to 1400 K in 9 ps and then to 100 K, and relaxed it. r²SCAN at 500 eV (PAW, Γ point, dipole correction) then relaxed it for up to 12 steps, towards 0.12 eV/Å. Atoms tagged 0 stayed where the potentials put them, and those tagged 2 moved as one body. The undoped stacks' and crystalline oxides' values were calculated beforehand in the DFT code, with the same PAW files. A threshold shift is the vacuum step of a blank, which is the same stack with a layer of HfO₂, less this stack's.", "check_against_measurements": "This method missed its check: for six elements, differences between mean shifts were 0.32 V off, where 0.25 was allowed and predicting no change gives 0.44. That supports a large change's direction, and not its size. The other quantities are unchecked. No measured shift was compared for Hg.", "limits": "There is no silicon channel, gate metal or fixed charge, and the layer was put at the interface by hand. The potentials have no explicit long-range electrostatics. PET-MAD's energies favour large dipoles more than r²SCAN's do, so it probably exaggerates differences between layers. The slab's free faces can set its gap. The melt's height is fixed by an assumed volume for each oxide, which the added thickness mostly repeats.", "note": "This is one small glass. Its step scatters from glass to glass by 0.6 to 1.2 V, depending on the layer, so only the mean of many is a prediction. A state's shares are as the DFT code divides it among the atoms, and another division would give other shares.", "zero_of_the_shifts": "The blank only adds HfO₂ to HfO₂, which should shift nothing, yet its vacuum step lies 0.26 ± 0.05 V from that of the stack with no layer, for an unknown cause. So the zero of these shifts is unsure by about that much, and those from the blank were mostly more negative than the measured ones.", "r2SCAN": {"vacuum_step_hafnia_less_silica_eV": -0.073, "slab_gap_eV": 0.568, "highest_filled_state_shares": {"Si": 0.01, "O": 0.3, "Hf": 0.0, "Hg": 0.68, "Ta": 0.0}, "lowest_empty_state_shares": {"Si": 0.01, "O": 0.48, "Hf": 0.02, "Hg": 0.48, "Ta": 0.01}, "threshold_shift_V": -1.174, "largest_force_left_eV_per_angstrom": 0.173, "dopants": {"Hg": {"effective_coordination_number": 3.92, "oxygen_bond_angstrom": 2.334, "share_of_its_oxygens_on_Si": 0.48, "share_of_its_oxygens_on_Hf": 0.48}, "Ta": {"effective_coordination_number": 4.67, "oxygen_bond_angstrom": 1.909, "share_of_its_oxygens_on_Si": 0.0, "share_of_its_oxygens_on_Hf": 0.78}}, "Si_O_Si_bridges": 46, "oxygens_on_one_Si": 4, "O_O_bonds": 1}, "structure_from_the_learned_potentials": {"cell_angstrom": [10.5, 10.5, 29.0], "elements": "Si O O O O O O Si O Si O O Si O Si Si O O O O O O O Si O Si Si Si O Si O O Si O Si O O O Si Si O O O O O O Si Si O O O O O O Si Si O O O O O Si Si O O O O Si O Si O Si Hf O O Hf O O Hf Hf Hf O O Hf O O Hf O O O O O O Hf Hf O O Hf O O O O O O O O Hf O O Hf O O Hf Hf O O Hf O O O O O O Hf O Hf O O O Hf O O O Hf Hf Hf Hf O O O O O Hf Hf O O O Hg Ta Hg Hg O Ta O Hg O Hg O Hg O O O O", "tags": "1110101010101110100110010101011000111110100101100001110011010011010000012111122211122211212122121112111211122212212212112221211112122121212122221111111111111111111", "positions_angstrom": [[7.176, 4.149, 12.026], [2.454, 10.274, 11.292], [0.047, 5.382, 14.04], [4.388, 4.452, 6.095], [2.52, 7.571, 11.641], [7.135, 4.186, 6.028], [2.484, 2.425, 11.794], [8.097, 5.47, 6.404], [6.693, 2.626, 12.169], [2.338, 1.19, 5.84], [6.41, 1.447, 9.807], [5.652, 2.505, 7.473], [5.668, 7.429, 9.671], [7.112, 6.696, 9.751], [9.978, 5.059, 12.582], [0.326, 8.301, 8.465], [8.194, 8.288, 11.841], [5.387, 7.601, 8.073], [7.51, 8.94, 7.006], [7.13, 0.105, 11.952], [4.684, 0.993, 11.745], [2.685, 3.723, 7.808], [7.8, 0.941, 7.597], [1.641, 3.584, 11.014], [9.202, 10.196, 5.451], [6.23, 1.315, 11.407], [0.176, 9.542, 5.782], [3.352, 6.17, 11.445], [9.549, 5.746, 5.703], [3.238, 1.18, 11.08], [9.915, 6.343, 11.57], [5.148, 8.707, 5.811], [6.307, 1.23, 8.244], [0.181, 9.492, 7.397], [1.762, 8.85, 10.995], [6.092, 5.108, 12.71], [9.598, 8.098, 9.52], [4.527, 6.525, 10.383], [7.33, 5.228, 9.131], [5.132, 10.328, 6.068], [8.548, 4.371, 12.807], [1.743, 5.409, 5.868], [5.978, 4.854, 8.309], [2.483, 4.957, 10.773], [0.517, 6.892, 7.675], [3.387, 1.614, 9.509], [4.965, 5.228, 13.917], [0.481, 6.482, 6.101], [0.49, 7.967, 5.315], [2.345, 2.781, 5.382], [3.814, 0.568, 5.522], [5.893, 8.783, 10.53], [1.628, 8.636, 9.388], [0.342, 3.912, 11.857], [2.765, 4.144, 6.237], [6.256, 7.944, 6.743], [7.522, 4.292, 10.421], [5.118, 6.347, 15.076], [8.501, 5.274, 7.979], [4.671, 3.843, 14.688], [6.557, 0.323, 5.405], [7.849, 10.387, 6.336], [6.75, 9.023, 11.922], [0.286, 8.827, 11.69], [1.267, 0.123, 5.21], [1.156, 2.871, 9.611], [5.297, 0.058, 7.693], [2.272, 2.344, 8.553], [1.971, 1.234, 7.423], [5.749, 4.013, 6.919], [7.004, 6.656, 6.124], [9.565, 7.869, 11.146], [10.102, 2.281, 23.355], [2.653, 7.628, 20.084], [8.702, 0.395, 16.09], [1.048, 5.533, 19.133], [5.892, 8.57, 13.184], [3.704, 4.03, 23.781], [2.262, 7.529, 22.259], [4.853, 5.778, 23.347], [3.022, 2.279, 19.384], [7.426, 0.692, 20.245], [9.139, 3.266, 15.823], [10.101, 5.78, 23.363], [6.102, 5.779, 21.762], [6.144, 0.528, 23.729], [8.188, 9.461, 19.505], [4.601, 0.186, 16.383], [8.953, 7.532, 23.79], [4.12, 7.814, 19.813], [8.956, 0.537, 23.789], [0.393, 7.353, 19.446], [8.954, 4.029, 23.785], [4.851, 9.276, 23.353], [8.101, 5.66, 19.454], [0.852, 9.274, 21.778], [6.553, 1.795, 15.124], [4.7, 2.278, 15.955], [4.711, 0.962, 19.235], [0.896, 4.032, 23.728], [6.057, 5.872, 18.583], [6.2, 2.636, 17.423], [7.376, 3.928, 20.176], [3.38, 9.277, 21.965], [2.228, 0.487, 20.193], [7.473, 8.353, 15.968], [1.106, 9.312, 19.46], [8.632, 2.282, 21.966], [0.896, 0.531, 23.728], [7.518, 7.531, 22.256], [0.263, 9.521, 15.047], [3.704, 7.529, 23.78], [10.103, 9.28, 23.365], [4.364, 5.595, 19.643], [8.631, 9.283, 21.978], [3.376, 5.779, 21.964], [6.504, 6.68, 16.592], [0.859, 2.28, 21.772], [4.73, 3.592, 19.77], [9.859, 4.477, 19.631], [0.85, 5.784, 21.776], [3.383, 2.278, 21.971], [6.145, 4.036, 23.728], [6.315, 2.268, 19.46], [3.705, 0.527, 23.784], [4.544, 9.586, 18.241], [2.467, 9.426, 18.038], [10.003, 0.179, 19.828], [2.308, 4.184, 20.171], [7.519, 0.532, 22.261], [0.575, 5.098, 17.149], [8.63, 5.782, 21.975], [6.144, 7.525, 23.724], [9.362, 5.338, 15.816], [7.516, 4.032, 22.256], [9.948, 2.234, 19.704], [4.851, 2.279, 23.36], [7.49, 5.479, 15.338], [6.105, 2.285, 21.777], [3.486, 2.658, 17.513], [0.895, 7.531, 23.738], [6.105, 9.275, 21.771], [2.266, 4.028, 22.255], [2.268, 0.528, 22.257], [4.938, 7.994, 17.067], [1.028, 2.363, 18.66], [3.018, 5.686, 18.23], [1.661, 3.612, 16.253], [9.233, 8.994, 16.189], [5.404, 9.592, 14.851], [1.456, 7.415, 14.432], [6.602, 9.5, 18.426], [7.895, 2.043, 16.422], [8.435, 2.14, 18.373], [1.416, 0.613, 15.124], [7.88, 7.547, 20.16], [3.031, 7.099, 16.436], [8.438, 6.056, 17.588], [9.742, 1.21, 12.919], [3.703, 5.713, 12.946], [2.631, 2.174, 15.08], [9.615, 9.058, 18.01], [9.874, 7.302, 15.67]]}, "structure_after_r2SCAN": {"cell_angstrom": [10.5, 10.5, 29.0], "elements": "Si O O O O O O Si O Si O O Si O Si Si O O O O O O O Si O Si Si Si O Si O O Si O Si O O O Si Si O O O O O O Si Si O O O O O O Si Si O O O O O Si Si O O O O Si O Si O Si Hf O O Hf O O Hf Hf Hf O O Hf O O Hf O O O O O O Hf Hf O O Hf O O O O O O O O Hf O O Hf O O Hf Hf O O Hf O O O O O O Hf O Hf O O O Hf O O O Hf Hf Hf Hf O O O O O Hf Hf O O O Hg Ta Hg Hg O Ta O Hg O Hg O Hg O O O O", "tags": "1110101010101110100110010101011000111110100101100001110011010011010000012111122211122211212122121112111211122212212212112221211112122121212122221111111111111111111", "positions_angstrom": [[7.202, 4.22, 11.977], [2.449, 10.27, 11.293], [0.19, 5.601, 13.792], [4.388, 4.452, 6.095], [2.471, 7.584, 11.72], [7.135, 4.186, 6.028], [2.462, 2.429, 11.787], [8.097, 5.47, 6.404], [6.602, 2.738, 12.142], [2.338, 1.19, 5.84], [6.396, 1.486, 9.802], [5.652, 2.505, 7.473], [5.674, 7.464, 9.66], [7.091, 6.688, 9.766], [9.973, 5.127, 12.437], [0.326, 8.301, 8.465], [8.17, 8.342, 11.806], [5.387, 7.601, 8.073], [7.51, 8.94, 7.006], [7.118, 0.175, 11.936], [4.673, 1.015, 11.744], [2.685, 3.723, 7.808], [7.8, 0.941, 7.597], [1.649, 3.597, 10.992], [9.202, 10.196, 5.451], [6.213, 1.386, 11.404], [0.176, 9.542, 5.782], [3.37, 6.204, 11.457], [9.549, 5.746, 5.703], [3.229, 1.187, 11.079], [9.823, 6.351, 11.372], [5.148, 8.707, 5.811], [6.307, 1.23, 8.244], [0.181, 9.492, 7.397], [1.733, 8.862, 10.994], [6.166, 5.32, 12.536], [9.553, 8.188, 9.464], [4.486, 6.626, 10.379], [7.334, 5.232, 9.121], [5.132, 10.328, 6.068], [8.577, 4.413, 12.772], [1.743, 5.409, 5.868], [5.978, 4.854, 8.309], [2.534, 4.961, 10.818], [0.517, 6.892, 7.675], [3.381, 1.61, 9.51], [5.137, 5.404, 13.836], [0.481, 6.482, 6.101], [0.49, 7.967, 5.315], [2.345, 2.781, 5.382], [3.814, 0.568, 5.522], [5.926, 8.855, 10.443], [1.631, 8.592, 9.402], [0.317, 3.955, 11.752], [2.765, 4.144, 6.237], [6.256, 7.944, 6.743], [7.585, 4.283, 10.382], [5.261, 6.497, 15.016], [8.501, 5.274, 7.979], [5.02, 3.966, 14.511], [6.557, 0.323, 5.405], [7.849, 10.387, 6.336], [6.738, 9.097, 11.855], [0.253, 8.808, 11.664], [1.267, 0.123, 5.21], [1.161, 2.888, 9.595], [5.297, 0.058, 7.693], [2.272, 2.344, 8.553], [1.971, 1.234, 7.423], [5.749, 4.013, 6.919], [7.004, 6.656, 6.124], [9.509, 7.906, 11.069], [10.533, 2.484, 23.074], [3.061, 7.815, 19.813], [9.291, 0.611, 15.768], [1.378, 5.73, 18.943], [5.824, 8.628, 13.07], [4.135, 4.232, 23.501], [2.693, 7.731, 21.979], [5.284, 5.98, 23.067], [3.41, 2.5, 19.154], [7.846, 0.911, 19.954], [9.4, 3.518, 15.536], [10.532, 5.983, 23.083], [6.533, 5.982, 21.482], [6.575, 0.73, 23.448], [8.556, 9.655, 19.264], [4.868, 0.412, 16.253], [9.384, 7.734, 23.509], [4.502, 8.004, 19.508], [9.387, 0.74, 23.509], [0.74, 7.567, 19.214], [9.385, 4.231, 23.504], [5.282, 9.478, 23.073], [8.424, 5.881, 19.216], [1.283, 9.476, 21.497], [6.913, 1.817, 14.949], [5.082, 2.45, 15.807], [5.114, 1.189, 18.977], [1.326, 4.234, 23.447], [6.384, 6.099, 18.341], [6.629, 2.87, 17.171], [7.795, 4.105, 19.891], [3.811, 9.48, 21.685], [2.69, 0.613, 19.858], [7.903, 8.569, 15.692], [1.459, 9.505, 19.251], [9.062, 2.484, 21.685], [1.327, 0.733, 23.447], [7.948, 7.733, 21.976], [0.848, 9.575, 14.78], [4.135, 7.731, 23.5], [10.534, 9.482, 23.084], [4.68, 5.776, 19.425], [9.062, 9.485, 21.698], [3.807, 5.981, 21.684], [6.781, 6.939, 16.41], [1.29, 2.482, 21.492], [5.135, 3.809, 19.536], [10.203, 4.688, 19.359], [1.281, 5.986, 21.496], [3.814, 2.48, 21.691], [6.576, 4.238, 23.448], [6.716, 2.489, 19.216], [4.136, 0.729, 23.504], [4.928, 9.819, 18.116], [2.774, 9.487, 17.703], [10.4, 0.357, 19.557], [2.74, 4.432, 19.896], [7.95, 0.734, 21.981], [0.878, 5.294, 16.93], [9.06, 5.984, 21.694], [6.575, 7.728, 23.443], [9.619, 5.554, 15.657], [7.946, 4.234, 21.976], [10.303, 2.43, 19.474], [5.282, 2.481, 23.08], [7.763, 5.787, 15.112], [6.536, 2.488, 21.497], [3.871, 2.931, 17.317], [1.326, 7.733, 23.457], [6.536, 9.477, 21.49], [2.697, 4.231, 21.975], [2.699, 0.73, 21.976], [5.265, 8.314, 16.757], [1.411, 2.588, 18.486], [3.33, 5.883, 17.961], [1.991, 3.816, 16.054], [9.622, 9.209, 15.922], [5.47, 9.76, 14.686], [1.586, 7.514, 14.054], [6.936, 9.662, 18.201], [8.295, 2.196, 16.163], [8.866, 2.276, 18.07], [1.871, 0.773, 14.864], [8.239, 7.76, 19.889], [3.184, 7.543, 16.536], [8.761, 6.338, 17.36], [9.886, 1.221, 12.797], [3.754, 5.841, 12.984], [2.989, 2.394, 14.902], [9.917, 9.243, 17.733], [10.394, 7.48, 15.485]]}, "run_times": ["melt and quench of 2 cells with the learned potential PET-MAD, 64 runs (163 atoms): 2,090 to 4,747 s each on 4 vCPUs (AMD EPYC, Intel Xeon).", "r²SCAN relaxation, 121 runs (163 atoms): 178 to 1,068 s each on 16 vCPUs (AMD EPYC, Intel Xeon).", "HSE06 single point, 3 runs (163 atoms): 569 to 988 s each on 16 vCPUs (AMD EPYC, Intel Xeon)."]}